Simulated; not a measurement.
{"formula": "C14H12N2O2", "space_group": "P2_1/c", "property": "band gap", "method": {"name": "HSE06, without phonons or spin–orbit coupling, but for the values that name the coupling", "program": "dft", "known_error": ""}, "notes": ["Coordinates of k are in the reciprocal axes of the conventional cell."], "structure": {"cell": {"a": 4.791, "b": 7.96, "c": 14.719, "beta": 102.68}, "sites": [["C", "4e", 0.008, 0.2133, 0.3199], ["C", "4e", 0.0174, 0.2283, 0.4153], ["C", "4e", 0.1726, 0.6628, 0.5539], ["C", "4e", 0.1891, 0.6946, 0.7441], ["C", "4e", 0.2299, 0.1416, 0.4842], ["C", "4e", 0.3721, 0.5733, 0.6184], ["C", "4e", 0.384, 0.5894, 0.7132], ["H", "4e", 0.1615, 0.1369, 0.2948], ["H", "4e", 0.1607, 0.6504, 0.4798], ["H", "4e", 0.2464, 0.1755, 0.5572], ["H", "4e", 0.2847, 0.6151, 0.8724], ["H", "4e", 0.5226, 0.4901, 0.5957], ["H", "4e", 0.4576, 0.0202, 0.7366], ["O", "4e", 0.1817, 0.7095, 0.8349], ["N", "4e", 0.4007, 0.0303, 0.4624]], "relaxed_in": "r²SCAN+rVV10", "starting_structure": "a measured one from the Crystallography Open Database"}, "values": {"band_gap_eV": 2.83, "gap_type": "indirect", "valence_top_at": "zone-boundary point k = (0.5, 0, 0)", "conduction_bottom_at": "Γ", "least_direct_gap_eV": 2.86, "least_direct_gap_at": "zone-boundary point k = (0.5, 0, 0)", "band_gap_with_spin_orbit_eV": 2.83}, "ground_state": {"method": "r²SCAN+rVV10", "program": "dft", "energy_above_hull_meV_per_atom": 241, "band_gap_eV": 2.13, "magnetic_order": "none"}, "notes_on_the_results": {"notes": ["Spin–orbit coupling doesn't change the gap in r²SCAN on this structure, and so is taken not to change HSE06's.", "The remaining notes are on the crystal's structure and ground state.", "Its volume ends 6% smaller than in the measured structure from which it began. The calculation leaves out thermal and zero-point expansion."]}, "run_times": {"this_property": ["HSE06 single point with band energies (60 atoms, 20 k-points, bands at 8 k-points): 1.9 min on 32 vCPUs (Intel Xeon).", "r²SCAN single point, 2 runs (60 atoms): 7 s (20 k-points) and 17 s (72 k-points) on 16 vCPUs (Intel Xeon).", "r²SCAN single point with band energies, 2 runs (60 atoms, 20 k-points): 17 s (bands at 21 k-points) and 18 s (bands at 52 k-points) on 16 vCPUs (Intel Xeon).", "r²SCAN+SOC single point with band energies (60 atoms, 20 k-points, with a search for the band edges over many further k-points): 19 s on 16 vCPUs (Intel Xeon).", "Together these used 80 vCPU-minutes.", "Of these, the runs added for a study of the band edges with spin–orbit coupling (methods run: r²SCAN, r²SCAN+SOC) used 21 vCPU-minutes.", "A calculation may also rest on runs that weren't added for it."]}}